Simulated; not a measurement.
{"formula": "Mg5ZrZn6", "space_group": "Cmmm", "property": "plasma frequency and Fermi velocity", "method": {"name": "r²SCAN", "program": "The DFT code and BoltzTraP2 26.3.1", "known_error": "In our tests on 28 metals, its plasma frequencies missed the measured ones by 13% in the median and were mostly too high, most of all in the magnets Fe and FeSn, at 1.7 and 2.6 times the measured."}, "notes": ["BoltzTraP2 interpolated the bands from 2037 irreducible k-points. The sums over the Fermi surface are at 300 K, without spin–orbit coupling. The plasma frequency is Drude's, unscreened. All electrons are taken to have one mean free path λ, which isn't calculated. Correlations that make electrons heavier are left out."], "structure": {"cell": {"a": 4.509, "b": 13.792, "c": 6.74}, "sites": [["Mg", "2a", 0, 0, 0], ["Mg", "4i", 0, 0.3295, 0], ["Mg", "4j", 0, 0.3354, 0.5], ["Zr", "2d", 0, 0, 0.5], ["Zn", "4l", 0, 0.5, 0.2381], ["Zn", "8n", 0, 0.1668, 0.2533]], "relaxed_in": "r²SCAN", "starting_structure": "a calculated one from the Alexandria database"}, "values": {"plasma_frequency_eV": 4.43, "rms_fermi_velocity_1e5_m_per_s": 6.24, "resistivity_times_mean_free_path_1e-16_ohm_m2": 17.3, "lowest_plasma_frequency_eV": 4.14, "highest_plasma_frequency_eV": 4.92, "resistivity_times_mean_free_path_along_best_axis_1e-16_ohm_m2": 14.9, "resistivity_times_mean_free_path_along_worst_axis_1e-16_ohm_m2": 19.6}, "ground_state": {"method": "r²SCAN", "program": "dft", "energy_above_hull_meV_per_atom": 66, "magnetic_order": "none"}, "notes_on_the_results": {"notes": ["The plasma frequency is 4.92 eV along a, 4.20 along c and 4.14 along b, with a root mean square of 4.43. On their own k-mesh, these sums have 0.34 states per eV and atom at the Fermi level.", "The resistivity times λ is 14.9 × 10⁻¹⁶ Ω m² along a, 18.2 along c and 19.6 along b, with a harmonic mean of 17.3.", "The remaining notes are on the crystal's structure and ground state.", "The crystal's relaxation began in space group P2/m with 12 atoms in the primitive cell, and ended within 0.03 Å of the higher symmetry of space group Cmmm."]}, "run_times": {"this_property": ["r²SCAN single point with band energies, 7 runs (12 atoms, 192 k-points): from 12 s (bands at 108 k-points) to 44 s (bands at 2,037 k-points) on 16 vCPUs (AMD EPYC), summing to 2.2 min.", "BoltzTraP2, band interpolation and Boltzmann transport, 4 runs (12 atoms, 6 bands): from 15 s (108 irreducible k-points) to 39 s (2,037 irreducible k-points) on 4 vCPUs (AMD EPYC), summing to 89 s.", "Together these used 42 vCPU-minutes."]}}